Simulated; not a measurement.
{"formula": "BaWO4", "space_group": "P2_1/c", "property": "electric field gradients and quadrupole couplings", "method": {"name": "r²SCAN", "program": "dft", "known_error": "In our tests on 74 crystals, 83 quadrupole couplings of various elements lay typically 10% from the measured ones, and within 25% four times in five, though small ones can be far off."}, "notes": ["The gradients are for atoms at rest. Vzz is the tensor's principal value of largest size. A coupling is the size of eQVzz/h, for the isotope's tabulated quadrupole moment Q (Stone, IAEA, INDC(NDS)-0833, 2021). A site's number counts its element's sites in the structure's order.", "Spin–orbit coupling is left out, which can move the gradients at and beside W. In our tests it moved some heavy elements' by next to nothing, and Bi's in Bi₂Se₃ by over half.", "We haven't compared a gradient at W1 and W2 with measurement, so the known error doesn't cover it.", "The remaining notes are on the crystal's structure and ground state.", "A crystal with this formula and space group has been made, but this one began from another, predicted structure, and needn't have the same arrangement of atoms.", "A real form can lie above another if it is made at high pressure or temperature. DFT can also misrank two forms, as r²SCAN puts rutile above anatase, and hcp Co above bcc.", "In a wide-gap oxide of Ti, V, Nb, Ta, Mo or W, the gap in r²SCAN is typically 0 to 15% below the measured edge of absorption, by our tests."], "caution": "Some of these results are doubtful; see the notes after them.", "structure": {"cell": {"a": 7.513, "b": 7.167, "c": 14.76, "beta": 116.26}, "sites": [["Ba", "4e", 0.0003, 0.154, 0.3426], ["Ba", "4e", 0.4969, 0.063, 0.8538], ["W", "4e", 0.0111, 0.6564, 0.4186], ["W", "4e", 0.4271, 0.0544, 0.5839], ["O", "4e", 0.1236, 0.5736, 0.5746], ["O", "4e", 0.1436, 0.2487, 0.2056], ["O", "4e", 0.178, 0.5233, 0.3876], ["O", "4e", 0.2237, 0.2264, 0.5467], ["O", "4e", 0.1606, 0.6357, 0.974], ["O", "4e", 0.38, 0.5857, 0.1719], ["O", "4e", 0.4224, 0.1352, 0.4465], ["O", "4e", 0.3737, 0.6882, 0.8299]], "relaxed_in": "r²SCAN", "starting_structure": "a calculated one from the Alexandria database"}, "values": {"sites": {"Ba1": {"Vzz_1e21_V_per_m2": 4.18, "asymmetry": 0.73, "isotope": "137Ba", "quadrupole_coupling_size_MHz": 23.9, "highest_NQR_line_MHz": 12.9}, "Ba2": {"Vzz_1e21_V_per_m2": 12.6, "asymmetry": 0.66, "isotope": "137Ba", "quadrupole_coupling_size_MHz": 71.8, "highest_NQR_line_MHz": 38.4}, "W1": {"Vzz_1e21_V_per_m2": -26.7, "asymmetry": 0.47}, "W2": {"Vzz_1e21_V_per_m2": 29.9, "asymmetry": 0.71}, "O1": {"Vzz_1e21_V_per_m2": 3.15, "asymmetry": 0.64, "Vzz_axis": "at 39° to its shortest bond (to W)", "isotope": "17O", "quadrupole_coupling_size_MHz": 1.95, "highest_NQR_line_MHz": 0.547}, "O2": {"Vzz_1e21_V_per_m2": -1.8, "asymmetry": 0.74, "Vzz_axis": "at 68° to its shortest bond (to W)", "isotope": "17O", "quadrupole_coupling_size_MHz": 1.12, "highest_NQR_line_MHz": 0.308}, "O3": {"Vzz_1e21_V_per_m2": 1.57, "asymmetry": 0.74, "Vzz_axis": "at 90° to its shortest bond (to W)", "isotope": "17O", "quadrupole_coupling_size_MHz": 0.97, "highest_NQR_line_MHz": 0.268}, "O4": {"Vzz_1e21_V_per_m2": 4.71, "asymmetry": 0.59, "Vzz_axis": "at 27° to its shortest bond (to W)", "isotope": "17O", "quadrupole_coupling_size_MHz": 2.91, "highest_NQR_line_MHz": 0.825}, "O5": {"Vzz_1e21_V_per_m2": 3.64, "asymmetry": 0.82, "Vzz_axis": "at 20° to its shortest bond (to W)", "isotope": "17O", "quadrupole_coupling_size_MHz": 2.26, "highest_NQR_line_MHz": 0.615}, "O6": {"Vzz_1e21_V_per_m2": -2.72, "asymmetry": 0.88, "Vzz_axis": "at 69° to its shortest bond (to W)", "isotope": "17O", "quadrupole_coupling_size_MHz": 1.69, "highest_NQR_line_MHz": 0.455}, "O7": {"Vzz_1e21_V_per_m2": -2.48, "asymmetry": 0.85, "Vzz_axis": "at 79° to its shortest bond (to W)", "isotope": "17O", "quadrupole_coupling_size_MHz": 1.53, "highest_NQR_line_MHz": 0.416}, "O8": {"Vzz_1e21_V_per_m2": 0.67, "asymmetry": 0.66, "Vzz_axis": "at 68° to its shortest bond (to W)", "isotope": "17O", "quadrupole_coupling_size_MHz": 0.413, "highest_NQR_line_MHz": 0.116}}}, "ground_state": {"method": "r²SCAN", "program": "dft", "energy_above_hull_meV_per_atom": 35, "magnetic_order": "none"}, "notes_on_the_results": {"notes": ["By Löwdin's projections, O1's p orbital along the axis of Vzz holds 1.62 electrons, and the two across it 1.67 each on average; O4's p orbital along the axis of Vzz holds 1.56 electrons, and the two across it 1.68 each on average; O5's p orbital along the axis of Vzz holds 1.57 electrons, and the two across it 1.67 each on average. These counts move charge from anions to cations, so they compare only between sites with like neighbours, and to about 0.03 electron. In our tests an imbalance of under 0.2 electron followed the gradient poorly.", "Where the asymmetry is near 1, Vzz's sign and axis say little.", "The remaining notes are on the crystal's structure and ground state.", "The crystal's relaxation moved far from the starting structure.", "The crystal lies 35 meV per atom above another structure of this formula, one from the Materials Project in space group I4_1/a."]}, "run_times": {"this_property": ["r²SCAN single point with electric field gradients (48 atoms, 60 k-points): 34 s on 16 vCPUs (Intel Xeon).", "r²SCAN single point (48 atoms, 60 k-points): 70 s on 16 vCPUs (Intel Xeon).", "Together these used 28 vCPU-minutes."]}}